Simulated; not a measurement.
{"formula": "NiRh2S2", "space_group": "Ibam", "property": "optical response and colour of a metal", "method": {"name": "r²SCAN", "program": "dft", "known_error": "In our tests on 21 metals, its reflectance near 633 nm missed the measured one by 4 percentage points in the median, but by 19 to 28 in copper, TiN and AuAl₂, and in an earlier test by 38 in VN."}, "notes": ["The spectrum is that of independent particles, without local fields or spin–orbit coupling. The free electrons' damping isn't calculated, but taken as 0.1 eV. The transitions between bands are smeared by 0.1 eV, and their lifetimes, which would smooth peaks and dips, are left out.", "A reflectance is a flat surface's at normal incidence, and the colour is that of its mirror reflection in daylight. They and ε are means over polarisations. The film is free-standing and has that mean ε, and the sunlight is AM1.5G. The sphere is far smaller than the wavelength, and a value for a range is a mean over photon energy."], "caution": "Some of these results are doubtful; see the notes after them.", "values": {"unscreened_plasma_energy_of_free_electrons_eV": null, "polarisation_of_plasmon_and_onset": "none, as they are those of the mean ε", "lowest_plasmon_eV": null, "interband_onset_eV": null, "reflectance_percent": {"450 nm": 58, "550 nm": 63, "633 nm": 63, "650 nm": 63}, "permittivity_at_633_nm": {"ε1": -4.2, "ε2": 35}, "interband_ε2": {"0.5 eV": 63, "0.75 eV": 50, "1 eV": 42, "1.25 eV": 35, "1.5 eV": 42, "2 eV": 33, "3 eV": 16, "5 eV": 4.9}, "plasmonic_quality_−ε1/ε2_at_633_nm": 0.12, "colour_CIELAB": {"L*": 83, "a*": 0, "b*": 4, "C*": 4}, "sunlight_absorbed_by_an_opaque_piece_percent": 39, "daylight_through_a_10_nm_film_percent": 16, "width_of_hyperbolic_range_eV": 0.0, "absorption_of_a_small_sphere_in_water_um2_per_um3": {"400 to 700 nm": 12, "700 to 1350 nm": 3.0}, "mean_interband_ε2_from_800_to_2500_nm": 45}, "structure": {"cell": {"a": 5.782, "b": 9.826, "c": 4.745}, "sites": [["Ni", "4a", 0, 0, 0.25], ["Rh", "8j", 0.1184, 0.3779, 0], ["S", "8j", 0.2301, 0.1424, 0]], "relaxed_in": "r²SCAN", "starting_structure": "a calculated one from the Alexandria database"}, "ground_state": {"method": "r²SCAN", "program": "dft", "energy_above_hull_meV_per_atom": 109, "magnetic_order": "none"}, "notes_on_the_results": {"notes": ["In this method it is a semimetal, whose few free carriers depend on how the Fermi level is smeared. Their plasma energy comes out about 1.4 eV (1.2 along a, 1.4 along b and 1.6 along c), which is too rough to count as a value, and the plasmon gets none either.", "Up to 8 eV, the mean ε₂ of the transitions between bands has local peaks of 61 at 0.6 eV, 42 at 1.6 eV and 6.7 at 6.8 eV. It is already over 1 at 0.3 eV, the lowest energy that is looked at, so no onset is given.", "At 633 nm, by axis, ε is 2.7 + 27i along a, −2.8 + 32i along b and −12 + 46i along c. Depending on the polarisation, it reflects 57% along a, 62% along b and 71% along c, a contrast of 13 points by the unrounded values.", "Between 0.5 and 5 eV, a small sphere of it in water absorbs with its most prominent peak at 4.48 eV, where its cross-section for each volume is 74 μm² per μm³ and ε is −1.9 + 5.0i for the polarisation that absorbs most. The sphere's plasmon needs ε₁ near −3.5 and a small ε₂.", "From 2.38 eV to 2.96 eV, ε₁ is negative for one polarisation and positive for another, and that is the widest of several such stretches. But to count as hyperbolic it has to be larger in size than ε₂ in both, and no such range is 0.05 eV wide. Within that stretch it comes nearest at 2.84 eV, where ε is 3.4 + 20i along a, −6.2 + 16i along b and −7.9 + 13i along c."]}, "run_times": {"this_property": ["r²SCAN single point with independent-particle optics (10 atoms, 480 k-points, 240-point k-mesh for the optics, 138 bands, k·p interpolation between the k-points): 3.5 min on 4 vCPUs (Intel Xeon)."]}}